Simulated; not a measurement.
{"property": "capture of carriers at a defect's level", "host": "4H-SiC", "formula": "SiC", "space_group": "P6_3mc", "defect": "Be on a site of Si next to Be on a site of Si", "symbol": "Be_Si–Be_Si", "level": "(-1/-2)", "lies_on": "the hexagonal site of Si and the hexagonal site of Si", "series": ["Capture at the levels of Be_Si–Be_Si in 4H-SiC", "Capture at the (-1/-2) level of Be_Si in 4H-SiC, alone and with a neighbouring defect"], "method": "Every value is calculated by DFT, and not measured, in our plane-wave PAW DFT code. Each is under its method's name: the screened hybrid HSE06; DD-r²SCAN, which is r²SCAN with a share of 1/ε∞ = 0.151 of unscreened exact exchange; the middle-range hybrid HISS; or plain r²SCAN, whose gap is too narrow. The cell has 160 sites, on r²SCAN's lattice, with a shifted 2×2×2 k-mesh and smooth cutoffs centred on 390 eV (HSE06, DD-r²SCAN, HISS and r²SCAN). Each charge's start came from a search of many sites, shapes and spins in r²SCAN and HSE06, on an earlier build. HSE06 relaxed those starts. To find two states that a downhill path joins, one charge's structure is then given the other charge and relaxed. Each method relaxed both states at those spins, and followed each along the line through the minima, with closed shells kept unpolarised. Lower electronic states were searched for at both minima's structures, and not at the other points. The points take a looser SCF tolerance than the default, which moved a test's energy by under 0.2 meV. Where the carrier leaves its orbital on the defect, the difference of the two curves is extended as a straight line. Levels have Kumagai and Oba's correction (Phys. Rev. B 89, 195205), and count from that method's own band edges. The ions beyond the cell are added, as a second vibration that a point charge displaces, to the relaxation energies, Huang–Rhys factors, light, barriers and cross-sections. Cross-sections follow Alkauskas, Yan and Van de Walle (Phys. Rev. B 90, 075202), on each method's anharmonic curves. All take HSE06's electron–phonon coupling with the bands within 26 meV of the edge, uncorrected for the cell's charge, and a point charge's Sommerfeld factor at HSE06's harmonic mean mass. That analysis is by our own code. There is no spin–orbit coupling, dispersion term, vibrational entropy or narrowing of the gap by vibrations.", "lab_check": {"result": "This kind missed most of the marks that were set before it was compared with measurements. Only its levels passed. The figures are HSE06's, mostly for Si, Ge and GaN, and no gate oxide or silicon nitride was checked.", "levels": "Passed in HSE06 and DD-r²SCAN, and missed in the other two. 55 of 57 were found, and missed by 0.13 eV on average (10% of the gap), and by up to 0.67. DD-r²SCAN's missed by 0.13, HISS's by 0.18 and r²SCAN's by 0.28. Differences within a host missed by 0.14 eV, which is 90% of their mean size, though those over 0.2 eV had the right sign in 93% of pairs. The only three in oxides (Ga₂O₃ and ZnO) were all about 0.4 eV too shallow (34 to 71% of their depth). HSE06's gaps of GaN and AlN are 8% too narrow, and the other hybrids' 5 to 16% too wide. Oxides' gaps may be further off.", "relaxation_energies": "Missed. 20 were too large by 0.17 eV on average (53% of the measured mean), as an offset and not a factor, and the other hybrids' were larger still. In GaN about 0.07 eV of that comes from how the measured ones are defined. Changes within a host were good to 28%, and those over 0.1 eV had the right sign in 96% of pairs. Ten phonon energies were 37% too low, largely as they leave out the ions beyond the cell.", "light": "Missed. All 16 energies were too low, by 0.45 eV on average (17%; DD-r²SCAN's missed by 12% and HISS's by 11%) and by up to 1.3 in ZnO, though changes over 0.2 eV within a host all had the right sign. Ten widths in GaN were within 11% on average, but their order was unreliable.", "cross_sections": "Missed badly. 30 of 44 got a value. The 16 that release under three times their relaxation energy were off by a median factor of 10, and by up to 10⁵. The other 14 were off by a median factor of about 6,000, and by up to 10¹⁰ or more, nearly all too low, as were all 7 at attractive centres.", "barriers": "Missed. The cross-sections' own had a value for only 11, which missed by 0.02 eV on average, or as much as their size. Of the 16 classical barriers on the curves, 8 were under 0.1 eV, and the rest were 0.12 to 2.3 eV. So a high barrier or a small cross-section here doesn't show that the real capture is slow."}, "known_error": "A random sample, of 69 levels of 25 defects, was repeated in HSE06 in a cell about twice as large, at one k-point. In gaps over 2 eV the levels moved by 0.3% of the gap on average, the relaxation energies by 1.5% of their mean and the barriers by 5% of theirs. In narrower gaps those were 1.3%, 7% and 27%, the last mostly in a few cases. Cross-sections typically moved under twofold, but at worst by over 10⁵ (in Ge). By the later, fuller set of those repeats, about one in nine distances between the minima, and one in seven Huang–Rhys factors, moved by 10% or more. Searching 26 crossings in all coordinates changed their barriers by about 20% of their mean, and lowered 5 by over 0.1 eV. In a small cell, VASP's HSE06 repeated 172 sums of the two relaxation energies to 0.3% of their mean in the wider gaps, and to 0.5% in the narrower. In one more it ended in another electronic state, and was 55% higher. A barrier that rests on an extended curve is rough. Searching 61 defects again, with three times the random moves, found a lower state at 7 of their 183 stable charges (4%).", "definitions": "Q is the mass-weighted distance along the straight line from the higher charge's minimum (x = 0) to the lower's (x = 1). A charge's relaxation energy is its energy at the other's structure above its own minimum. Its phonon energy is from the cell's curvature along Q about that minimum, and its Huang–Rhys factor counts the phonons in its relaxation. A barrier on the curves is the least classical energy at which the two states meet, with the carrier at its band's edge. Tunnelling or a crossing off the line can make a real activation energy far lower, and a repulsive centre's field adds to it. Marcus's is (released − λ)²/4λ, for the mean relaxation energy λ, where the two are within twofold. A capture is inverted if it releases more than the final charge's relaxation energy. Light's energies are vertical ones, between the level and that band's edge. They're given where they lie in the gap and both charges keep the carrier on the defect, and don't show that it glows. A width is at half height, for a Gaussian. It takes one vibration along the line for all those in the cell, and so is narrower than they would give wherever soft and stiff ones both take part. A cross-section is for direct capture by many phonons alone, into one final structure, and is the coefficient over √(3kT/m), with the density-of-states mass. It leaves out capture through excited or hydrogen-like states, other vibrations, Auger capture and light, so a real one can be far larger. The carrier is taken to be in its band, though many oxides trap holes by themselves. A host's atom between the sites, with an empty site beside it, has sometimes just swung aside by about 1 Å, with its bonds whole. A small v is a vacancy.", "notes_with_values_in_HSE06_unless_they_name_another_method": ["Some of these results are doubtful; see the notes after them."], "band_gap_eV": {"HSE06": 3.14, "DD-r²SCAN": 3.5, "HISS": 3.68, "r²SCAN": 2.61}, "level_above_valence_band_eV": {"HSE06": 0.84, "DD-r²SCAN": 0.95, "HISS": 1.17, "r²SCAN": 0.57}, "distance_between_the_minima_u½Å": {"HSE06": 1.09, "DD-r²SCAN": 1.44, "HISS": 1.33, "r²SCAN": 0.8}, "longest_move_of_an_atom_Å": {"HSE06": 0.23, "DD-r²SCAN": 0.33, "HISS": 0.3, "r²SCAN": 0.17}, "part_of_each_relaxation_energy_from_ions_beyond_the_cell_eV": 0.09, "states": [{"charge": -1, "net_spin_μB": 1, "structure_in_HSE06": "One Be lies on a 4-fold site of Si, with 4 C at 1.73 to 2.18 Å. One Be lies 0.35 Å from a 4-fold site of Si, with 3 C at 1.79 to 1.81 Å. Those two atoms are 3.36 Å apart.", "relaxation_is_a_rough_one_from_an_extended_curve_in": "HSE06 and DD-r²SCAN", "relaxation_energy_eV": {"HSE06": 0.4, "DD-r²SCAN": 0.53, "HISS": 0.63, "r²SCAN": 0.14}, "phonon_energy_meV": {"HSE06": 49, "DD-r²SCAN": 51, "HISS": 52, "r²SCAN": 39}, "Huang_Rhys_factor": {"HSE06": 7.0, "DD-r²SCAN": 9.5, "HISS": 11.0, "r²SCAN": 2.1}}, {"charge": -2, "net_spin_μB": 0, "structure_in_HSE06": "One Be lies on a 4-fold site of Si, with 4 C at 1.76 to 2.05 Å. One Be lies 0.32 Å from a 4-fold site of Si, with 3 C at 1.79 to 1.82 Å. Those two atoms are 3.25 Å apart.", "relaxation_energy_eV": {"HSE06": 0.63, "DD-r²SCAN": 0.57, "HISS": 0.86, "r²SCAN": 0.39}, "phonon_energy_meV": {"HSE06": 73, "DD-r²SCAN": 63, "HISS": 73, "r²SCAN": 71}, "Huang_Rhys_factor": {"HSE06": 8.2, "DD-r²SCAN": 8.4, "HISS": 11.0, "r²SCAN": 5.1}}], "electron_capture": {"reaction": "Be_Si–Be_Si(-1) + e⁻ → Be_Si–Be_Si(-2)", "centre": "repulsive", "energy_released_eV": {"HSE06": 2.3, "DD-r²SCAN": 2.55, "HISS": 2.51, "r²SCAN": 2.03}, "barrier_rests_on_an_extended_curve_in": "HSE06, DD-r²SCAN, HISS and r²SCAN", "barrier_on_the_curves_eV": {"DD-r²SCAN": "over 2.5", "r²SCAN": "over 2.5"}, "Marcus's_barrier_eV": {"HSE06": 1.55, "DD-r²SCAN": 1.81, "HISS": 1.04}, "emitted_light_eV": {"HSE06": 1.67, "DD-r²SCAN": 1.98, "HISS": 1.65, "r²SCAN": 1.64}, "its_width_at_0_K_eV": {"HSE06": 0.47, "HISS": 0.52, "r²SCAN": 0.44}, "absorbed_light_that_frees_the_carrier_eV": {"HISS": 3.14, "r²SCAN": 2.18}, "doubts_on_the_cross_section": "In HSE06 the capture releases over three times its relaxation energy, where one vibration gives far too little, and other routes usually take over.", "direct_multiphonon_cross_section_at_300_K_cm²": {"HSE06": "under 1e-24", "DD-r²SCAN": "under 1e-24", "HISS": "under 1e-24", "r²SCAN": "under 1e-24"}, "in_HSE06": {"coupling_eV_per_u½Å": 0.024, "coupling_taken_at": "Be_Si–Be_Si(-1)", "Sommerfeld_factor_at_300_K": 0.014}}, "hole_capture": {"reaction": "Be_Si–Be_Si(-2) + h⁺ → Be_Si–Be_Si(-1)", "centre": "attractive", "energy_released_eV": {"HSE06": 0.84, "DD-r²SCAN": 0.95, "HISS": 1.17, "r²SCAN": 0.57}, "barrier_rests_on_an_extended_curve_in": "HSE06, DD-r²SCAN, HISS and r²SCAN", "barrier_on_the_curves_eV": {"DD-r²SCAN": "0.1 to 0.3, by where the extension begins", "HISS": "0.1 to 0.3, by where the extension begins"}, "Marcus's_barrier_eV": {"HSE06": 0.05, "DD-r²SCAN": 0.07, "HISS": 0.06}, "emitted_light_eV": {"HISS": 0.54, "r²SCAN": 0.43}, "its_width_at_0_K_eV": {"r²SCAN": 0.25}, "absorbed_light_that_frees_the_carrier_eV": {"HSE06": 1.47, "DD-r²SCAN": 1.53, "HISS": 2.03, "r²SCAN": 0.97}, "doubts_on_the_cross_section": "A value over 2.6e-14 cm² passes what s-wave scattering allows at 300 K, so it only shows that the capture is very fast.", "direct_multiphonon_cross_section_at_300_K_cm²": {"HSE06": 1.5e-13, "r²SCAN": 2.8e-14}, "in_HSE06": {"coupling_eV_per_u½Å": 0.12, "coupling_taken_at": "Be_Si–Be_Si(-1)", "Sommerfeld_factor_at_300_K": 27.0, "coefficient_at_300_K_cm³_per_s": 1.4e-06, "cross_section_cm²": {"150 K": 2.7e-13, "450 K": 1.2e-13}, "its_activation_energy_near_300_K_eV": -0.02}}, "agreement_between_methods": {"the_level_lies": {"in the gap's lower half": "HSE06, DD-r²SCAN, HISS and r²SCAN"}, "the_lower_barrier_on_the_curves_is": {"the hole's": "HSE06 and r²SCAN"}, "the_electron's_capture_is": {"inverted": "HSE06, DD-r²SCAN, HISS and r²SCAN"}, "the_hole's_capture_is": {"inverted": "HSE06, DD-r²SCAN, HISS and r²SCAN"}, "range_of_λ_among_the_hybrids_as_percent_of_its_mean": 38}, "atoms_in_HSE06": {"orbital_that_takes_the_carrier": "By Löwdin's projections at x = 0.5 and one k-point, which can make like atoms differ, it has 42% on C7 (mostly p), 8% on C2 (mostly p) and 5% on C8 (mostly p), and 8% on the half of the atoms that is furthest from the defect.", "bonds_and_near_distances_that_change_most_Å_from_-1_to_-2": ["C7–Be1 2.175 → 1.834", "C6–Be1 1.899 → 2.050", "C2–Be1 1.788 → 1.843", "C1–Be1 1.728 → 1.760", "Si1–C7 1.860 → 1.834", "Si2–C7 1.866 → 1.843"], "columns": "atom | place at x = 0, in Å from the defect's middle | move to x = 1, in Å | moments at x = 0 and 1, in μB | Bader charges likewise", "nearest_atoms": ["Be1 | 1.68 -0.14 0.00 | -0.07 0.22 -0.05 | 0.06 0.00 | 1.64 1.65", "Be2 | -1.68 0.14 0.00 | 0.04 -0.01 -0.01 | 0.00 0.00 | 1.65 1.65", "C1 | 0.47 -1.03 -0.85 | 0.02 0.00 0.02 | 0.02 0.00 | -1.99 -2.04", "C2 | 1.69 -0.02 1.78 | -0.01 -0.01 0.01 | 0.06 0.00 | -2.84 -2.88", "C3 | -1.40 1.74 -0.76 | 0.01 0.01 0.00 | 0.00 0.00 | -2.88 -2.89", "C4 | -1.40 -0.03 1.77 | 0.00 0.00 0.00 | 0.00 0.00 | -2.88 -2.89", "C5 | -2.92 -0.93 -0.76 | 0.00 0.00 0.00 | 0.00 0.00 | -2.87 -2.88", "C6 | 3.21 -0.95 -0.78 | -0.01 -0.02 -0.02 | 0.03 0.00 | -2.67 -2.56", "Si1 | 3.23 2.63 -0.11 | -0.05 -0.01 -0.02 | 0.04 0.00 | 2.86 2.85", "Si2 | 1.68 1.73 -2.66 | 0.00 0.01 0.06 | 0.04 0.00 | 2.87 2.86", "C8 | 0.14 4.41 -0.76 | 0.00 0.00 0.00 | 0.04 0.00 | -2.83 -2.86"]}, "curves_in_HSE06": {"columns": "x | Q in u½Å | the cell's energy in eV above its own minimum, of Be_Si–Be_Si(-1) | of Be_Si–Be_Si(-2). Brackets mark a point that the curve leaves out, as one charge's electrons are changing their state there or before it, and a dash one that wasn't obtained.", "points": ["-2.59 | -2.82 | 2.420 | (4.300)", "-1.92 | -2.09 | 1.405 | (2.953)", "-1.28 | -1.39 | 0.611 | 1.972", "-0.65 | -0.71 | 0.152 | 1.202", "0.00 | 0.00 | 0.000 | 0.542", "0.25 | 0.27 | 0.021 | 0.330", "0.50 | 0.54 | 0.081 | 0.159", "0.75 | 0.82 | 0.171 | 0.043", "1.00 | 1.09 | (0.273) | 0.000", "1.46 | 1.59 | (0.489) | 0.186", "1.80 | 1.97 | – | 0.648", "2.13 | 2.31 | – | 1.454", "2.42 | 2.64 | – | 2.663"]}, "host_crystal": {"primitive_cell_Å": ["3.0779 0.0000 0.0000", "-1.5390 2.6655 0.0000", "0.0000 0.0000 10.0772"], "supercell_matrix": [[0, 4, 0], [2, -1, -1], [-5, -2, 0]], "nearest_image_Å": 12.3, "means_over_directions_in_r²SCAN": {"optical_permittivity": 6.64, "static_permittivity": 10.0, "mean_longitudinal_optical_phonon_meV": 121}, "masses_of_one_band_and_valley_in_HSE06": {"electron": {"density_of_states": 0.35, "harmonic_mean": 0.34}, "hole": {"density_of_states": 1.6, "harmonic_mean": 0.68}}}, "notes_on_the_results": {"notes_with_values_in_HSE06_unless_they_name_another_method": ["At the other charge's structure Be_Si–Be_Si(-2) has a lower electronic state than the one whose values are given: by 0.31 eV in HISS (net spin 0 μB).", "In the search for starts this pair at -2 lay above its separated parts at every Fermi level, so there it isn't bound, and would last only while they can't move.", "In DD-r²SCAN and HISS the range of the hole's barrier includes an extension from a point at which two orbitals seem to mix, which tends to be too high.", "In DD-r²SCAN the carrier changes its orbital on the defect between the minima. The curves keep to one orbital, so barriers beyond that change are less sure.", "In HISS the curves leave out one or more points at or between the minima, from where the energy or slope breaks from their trend, so barriers beyond that are less sure."]}, "run_times": ["HSE06 relaxation and search for lower electronic states in our DFT code, 3 runs (160 atoms): 32 to 38 s each on one H100.", "HSE06 in our DFT code: both charges' relaxations, the points of both curves, and the searches for lower electronic states (160 atoms): 245 s on one H100.", "HSE06 relaxation of the perfect supercell, and band edges in the primitive cell, in our DFT code (160 atoms): 12 s on one H200.", "HSE06 electron–phonon couplings with the band edges in our DFT code (160 atoms): 123 s on one H100.", "DD-r²SCAN in our DFT code: both charges' relaxations, the points of both curves, and the searches for lower electronic states (160 atoms): 313 s on one H100.", "DD-r²SCAN relaxation of the perfect supercell, and band edges in the primitive cell, in our DFT code (160 atoms): 15 s on one H100.", "HISS in our DFT code: both charges' relaxations, the points of both curves, and the searches for lower electronic states (160 atoms): 335 s on one H100.", "HISS relaxation of the perfect supercell, and band edges in the primitive cell, in our DFT code (160 atoms): 33 s on one H200.", "r²SCAN in our DFT code: both charges' relaxations, the points of both curves, and the searches for lower electronic states (160 atoms): 1,143 s on 32 vCPUs (Intel Xeon 6975P-C).", "r²SCAN relaxation of the perfect supercell, and band edges in the primitive cell, in our DFT code (160 atoms): 17 s on 32 vCPUs (AMD EPYC)."]}